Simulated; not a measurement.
{"formula": "Rb2Co3F8", "space_group": "C2/m", "property": "band gap", "method": {"name": "HSE06, without phonons or spin–orbit coupling", "program": "dft", "known_error": "In our tests on 44 magnetic insulators of 3d metals, HSE06 missed the measured gap, mostly an edge of absorption, by 0.7 eV on average, and was usually too wide."}, "notes": ["The least direct gap is taken within one spin.", "Excitations within a partly filled d shell can absorb light far below this gap.", "Coordinates of k are in the reciprocal axes of the conventional cell.", "The remaining notes are on the crystal's structure and ground state.", "r²SCAN+U can choose the wrong magnetic order, or give one to a crystal that really has none."], "caution": "The crystal's structure or ground state is in some doubt; see the notes after the results.", "values": {"band_gap_eV": 4.78, "gap_type": "between opposite spins", "valence_top_at": "zone-boundary point k = (0, 0, 0.5)", "conduction_bottom_at": "Γ", "least_direct_gap_eV": 4.91, "least_direct_gap_at": "zone-boundary point k = (0, 0, 0.5)", "sizes_of_the_largest_moments_within_atomic_spheres_μB": {"Co": 2.65}}, "structure": {"cell": {"a": 12.962, "b": 6.382, "c": 5.445, "beta": 108.35}, "sites": [["Rb", "4i", 0.2752, 0, 0.8253], ["Co", "2a", 0, 0, 0], ["Co", "4h", 0, 0.2551, 0.5], ["F", "4i", 0.0862, 0, 0.4026], ["F", "4i", 0.4024, 0, 0.52], ["F", "8j", 0.0856, 0.2187, 0.8793]], "relaxed_in": "r²SCAN+U (U = 2.3 eV on Co)", "starting_structure": "a calculated one from the Alexandria database"}, "ground_state": {"method": "r²SCAN+U", "program": "dft", "energy_above_hull_meV_per_atom": 59, "band_gap_eV": 3.71, "magnetic_order": "ferromagnetic", "kind_of_order_is_decided_in_this_method": false}, "notes_on_the_results": {"notes": ["The valence top is in the minority spin, and the conduction bottom in the other.", "The remaining notes are on the crystal's structure and ground state.", "The magnetic order is undecided, since the lowest states are too close to rank with confidence."]}, "run_times": {"this_property": ["HSE06 single point with band energies (13 atoms, 30 k-points, bands at 5 k-points, spin-polarised): 64 s on 16 vCPUs (Intel Xeon)."]}}